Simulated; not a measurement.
{"formula": "W7MoSe16", "space_group": "P-6m2", "property": "point defect", "of": {"defect": "Se vacancy", "site": ["Se", "6n", 0.5001, 0.4999, 0.3734]}, "method": {"name": "HSE06 supercell at one k-point, with the atoms held where r²SCAN+rVV10 left them after a search in PBEsol, and corrected for its size", "program": "VASP 6.6.1, with our DFT code for the band gap and the permittivities, and pydefect 0.10.1 for the correction", "known_error": "Seven anion vacancies' levels were 0.5 eV from measured ones on average."}, "caution": "Some of these results are doubtful; see the notes after them.", "structure": {"cell": {"a": 6.602, "c": 13.143}, "sites": [["W", "1a", 0, 0, 0], ["W", "3j", 0.5, 0.5, 0], ["W", "3k", 0.8327, 0.1673, 0.5], ["Mo", "1d", "1/3", "2/3", 0.5], ["Se", "2g", 0, 0, 0.3737], ["Se", "2h", "1/3", "2/3", 0.1267], ["Se", "6n", 0.5001, 0.4999, 0.3734], ["Se", "6n", 0.8333, 0.1667, 0.1267]], "relaxed_in": "r²SCAN+rVV10", "starting_structure": "an ordered model of a disordered alloy, made by putting other elements into a structure from the Materials Project or the Crystallography Open Database and relaxing it with the learned potential PET-OMat"}, "values": {"host_band_gap_eV": 1.48, "stable_charges": [0, -1], "transition_levels": [{"charges": "0/-1", "above_valence_band_eV": 1.02, "below_conduction_band_eV": 0.47}]}, "ground_state": {"method": "r²SCAN+rVV10", "program": "our DFT code", "energy_above_hull_meV_per_atom": 0, "magnetic_order": "none"}, "notes_on_the_results": {"notes": ["Charges from +2 to −2 were calculated, in a supercell of 72 atoms whose images lie 11.4 Å apart. There, at one mean-value k-point, away from Γ, VASP relaxed eleven defect structures with PBEsol, and then, with r²SCAN+rVV10, the best at each charge that the defect held. A relaxation stops, often at its first step in the second functional, once it is predicted to gain under 4 meV more in the first or 8 meV in the second, and that gain is counted. One that runs out of steps may have up to 50 meV left. The size correction (after Kumagai and Oba) uses a static permittivity of 6.4 to 14.8 by axis. Of three sites it is on the one that is lowest at a charge of +2, by 0.05 and 0.05 eV in PBEsol. Its other charges were started only there, and on another site its levels may differ. Of the four sites that Se has, only three were calculated.", "VASP then ran HSE06 on three of the defect's structures and on the perfect cell, with the atoms held. Those are the states that were stable in r²SCAN or might become so, and the hybrid hasn't tested any other charge. The valence-band top is the perfect cell's highest level, moved by r²SCAN's step from its k-point to the true top, and the gap of 1.5 eV is HSE06's by our DFT code. These values leave out spin–orbit coupling, which narrows the ground state's gap by 0.07 eV.", "As the Fermi level rises through the gap, the defect's charge goes from 0 to −1. (0/−1) lies 1.02 eV above the valence-band top and 0.47 eV below the conduction-band bottom. No positive state was found to be stable in the gap.", "Counting from the valence-band top, the study from r²SCAN+rVV10's energies, in the same gap, has (0/−1) at 1.02 eV.", "At a charge of 0, its 2 nearest W (at first 2.53 Å away) move about 0.05 Å inwards, and its nearest Mo (at first 2.53 Å away) moves about 0.05 Å inwards. At a charge of −1, with one unpaired electron and 60% of the atoms' spin on one Mo, its 2 nearest W (at first 2.53 Å away) move about 0.05 Å inwards, and its nearest Mo (at first 2.53 Å away) moves about 0.05 Å outwards.", "The remaining notes are on the crystal's structure and ground state.", "At its size, the gap in r²SCAN+rVV10 is typically 20 to 40% too narrow, by our tests, and can be under half the real one."]}, "run_times": {"this_property": ["Our DFT code, r²SCAN single point, 2 runs (24 atoms): 18 s (32 k-points) and 41 s (108 k-points) on 4 vCPUs (AMD EPYC 9R45).", "Our DFT code, r²SCAN single point with band energies (24 atoms, 32 k-points, bands at 40 k-points): 27 s on 16 vCPUs (AMD EPYC).", "Our DFT code, r²SCAN single point with band energies, 3 runs (24 atoms): from 33 s (32 k-points, bands at 8 k-points) to 36 s (75 k-points, bands at 4 k-points) on 4 vCPUs (AMD EPYC), summing to 1.7 min.", "Our DFT code, HSE06 single point with band energies (24 atoms, 32 k-points, bands at 2 k-points): 2.4 min on 32 vCPUs (AMD EPYC).", "Our DFT code, r²SCAN DFPT Γ-point phonons, permittivity and Born charges with their ground state (24 atoms, 75 k-points, further k-points of its own for the field's response): 4.9 min on 16 vCPUs (AMD EPYC).", "pydefect, finite-size charge corrections, 13 runs: 2 to 3 s each on 4 vCPUs, summing to 27 s.", "Its runs, timed or not, include those on the perfect crystal, and the semilocal search for the defect's structures."]}}